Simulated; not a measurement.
{"material": "Ti₃Pt₅ on Si(110)", "family": "metallic compounds on silicon and germanium", "design": {"semiconductor": "Si", "face": "(110)", "contact": "Ti3Pt5"}, "name": "Ti₃Pt₅ on Si(110)", "semiconductor": "Si", "semiconductor_face": "(110)", "contact": "Ti3Pt5", "contact_structure": "relaxed from COD 1522192", "contact_space_group": "Ibam", "spin": "none, so any magnetic order is left out", "terminating_element": null, "segregated_element": null, "method": "Periodic cells of alternating semiconductor and contact, each with two interfaces and its own orientation of the contact, which takes the strain. The learned potential PET-MAD chose each cell's endings and arrangement. Our DFT code then relaxed all but the semiconductor's middle in r²SCAN (PAW, 480 eV). A barrier joins r²SCAN's Fermi level to the bulk's HSE06 band edges through the electrostatic potential in that middle, with spin–orbit coupling in the valence edge. It and the interface energy are means of the cell's two interfaces. The interface energy is against the bulk semiconductor and the strained contact, whose strain energy is the learned potential's, at the chemical potentials given, and against the pure element for any added atoms. A relaxation has settled once its forces are under 0.12 eV/Å and the next step promises under 0.03 eV, or once they are under 0.35 eV/Å and two steps have gained under 0.03 eV.", "check_against_measurements": {"summary": "This method failed its comparison with measurements on such contacts. Against published barriers of 12 compound contacts on Si and Ge, half of them sputtered nitrides and most with one reading, it was 0.30 eV off (root mean square). The difference between two contacts was 0.36 eV off, which is worse than the 0.26 eV of predicting none, and had the right sign in only 7 of 18 pairs that differ by 0.2 eV or more. Three of the nitrides, including the worst miss, had an amorphous layer at the interface, which the calculation lacks, but it fails without them too. SiGe and interface energies are unchecked. So these values are this method's, and aren't known to be a real contact's.", "properties": {}}, "notes": ["every interface is clean and at 0 K; the search lets the outer 3 to 4 Å of each crystal mix, which for a reactive metal can take up most or all of the contact, as that may be only 11 Å thick", "the search is short and can miss the lowest arrangement, and the barriers have no image lowering or band bending", "the k-mesh is shifted to leave out the zone's centre, so states at a band's very edge aren't sampled; a negative barrier means that the Fermi level lies in the band, and its size is rough", "VASP supplied the band edges' small steps from the k-mesh to the true extrema, and the spin–orbit shift"], "caution": "Some of these results are doubtful; see the notes after them.", "electron_barrier_eV": 0.62, "hole_barrier_eV": 0.5, "hse06_band_gap_eV": 1.12, "interface_energy_J_per_m2": 0.46, "values_are": "means over the cells", "cells_without_a_result": 0, "barrier_standard_error_eV": 0.1, "barrier_standard_error_is": "from the 0.14 eV by which such a contact's cells usually scatter", "chemical_potentials_against_the_elements_eV": {"Si": 0.0, "Ti": -1.37, "Pt": -0.82}, "cells": [{"contact_face": "(010)", "contact_strains_percent": [-0.2, -6.4], "area_angstrom2": 41.8, "formula": "Pt32Si54Ti16", "electron_barrier_eV": 0.69, "hole_barrier_eV": 0.43, "interface_energy_J_per_m2": 0.26, "k_mesh": [6, 4, 1], "largest_force_eV_per_angstrom": 0.106, "relaxation_settled": true, "thickest_mixed_layer_angstrom": 1.8, "contact_atoms": 48, "contact_atoms_over_3.6_angstrom_from_the_semiconductors": 30, "structure_from_the_learned_potential": {"lattice_angstrom": [[0.0, 5.44, 0.0], [-7.693, 0.0, 0.0], [0.92, 2.257, 42.787]], "species": ["Pt", "Pt", "Pt", "Pt", "Ti", "Ti", "Pt", "Pt", "Si", "Si", "Pt", "Si", "Pt", "Si", "Pt", "Si", "Si", "Si", "Si", "Si", "Si", "Si", "Si", "Si", "Si", "Si", "Si", "Si", "Si", "Si", "Si", "Si", "Si", "Si", "Si", "Si", "Si", "Si", "Si", "Si", "Si", "Si", "Si", "Si", "Si", "Si", "Si", "Si", "Si", "Si", "Si", "Si", "Si", "Si", "Si", "Si", "Si", "Si", "Si", "Si", "Si", "Si", "Si", "Pt", "Si", "Si", "Pt", "Pt", "Ti", "Ti", "Pt", "Pt", "Pt", "Pt", "Ti", "Ti", "Pt", "Pt", "Ti", "Pt", "Pt", "Ti", "Pt", "Pt", "Ti", "Ti", "Pt", "Pt", "Pt", "Pt", "Ti", "Ti", "Pt", "Pt", "Ti", "Pt", "Pt", "Ti", "Pt", "Pt", "Ti", "Ti"], "cartesian_positions_angstrom": [[-6.714, 3.586, -17.894], [-2.844, 3.599, -17.843], [-6.724, 0.865, -17.879], [-2.816, 0.846, -17.862], [-0.85, 2.308, -16.707], [-4.934, 4.898, -16.691], [-4.668, 2.115, -16.235], [-0.83, 5.152, -15.874], [-2.898, 0.716, -15.388], [-2.844, 3.737, -15.374], [-6.719, 3.264, -14.988], [-0.614, 1.627, -14.134], [-4.563, 5.046, -13.891], [-7.125, 5.08, -13.567], [-2.941, 2.201, -13.579], [-5.599, 1.745, -13.542], [-3.933, 4.152, -11.696], [-1.94, 2.837, -11.508], [-7.666, 4.106, -11.497], [-5.776, 2.718, -11.404], [-3.822, 5.436, -9.678], [-1.925, 1.388, -9.642], [-0.004, 0.032, -9.597], [-5.747, 1.324, -9.558], [-3.831, 4.09, -7.727], [-1.923, 2.717, -7.693], [-0.004, 4.082, -7.691], [-5.758, 2.733, -7.681], [-5.762, 1.363, -5.766], [-1.923, 1.359, -5.77], [-3.843, -0.002, -5.782], [0.002, 0.004, -5.767], [-3.846, 4.08, -3.846], [0.0, 4.08, -3.846], [-1.923, 2.72, -3.846], [-5.77, 2.72, -3.846], [-1.923, 1.36, -1.923], [-5.77, 1.36, -1.923], [0.0, 0.0, -1.923], [-3.846, 0.0, -1.923], [0.0, 4.08, 0.0], [-3.846, 4.08, 0.0], [-5.77, 2.72, 0.0], [-1.923, 2.72, 0.0], [-5.77, 1.36, 1.923], [-1.923, 1.36, 1.923], [-3.846, 0.0, 1.923], [0.0, 0.0, 1.923], [-3.846, 4.08, 3.846], [0.0, 4.08, 3.846], [-1.923, 2.72, 3.846], [-5.77, 2.72, 3.846], [-1.919, 1.353, 5.762], [-5.781, 1.352, 5.762], [-0.004, -0.014, 5.781], [-3.85, -0.001, 5.787], [-1.956, 2.726, 7.676], [-5.748, 2.725, 7.676], [-3.852, 4.1, 7.735], [-7.698, 4.102, 7.745], [-2.087, 1.363, 9.616], [-5.619, 1.364, 9.616], [-7.699, 0.14, 9.666], [-3.852, 5.143, 9.86], [-2.09, 3.475, 10.84], [-5.619, 3.475, 10.844], [-3.855, 1.809, 11.634], [-7.702, 4.347, 11.669], [-0.009, 1.676, 11.972], [-3.854, 4.631, 12.424], [-5.865, 0.429, 13.395], [-1.846, 0.427, 13.396], [-1.909, 3.114, 13.352], [-5.802, 3.115, 13.355], [-3.854, 1.59, 14.584], [-7.701, 4.636, 14.636], [-7.701, 1.961, 15.038], [-3.854, 4.245, 15.076], [-5.79, 3.112, 16.305], [-5.765, 0.404, 16.278], [-1.943, 0.403, 16.279], [-1.92, 3.112, 16.305], [-3.854, 1.958, 17.515], [-7.701, 4.311, 17.52], [-3.854, 4.668, 17.96], [-7.701, 1.591, 17.929], [-1.925, 3.128, 19.145], [-5.784, 3.127, 19.143], [-5.785, 0.41, 19.183], [-1.923, 0.411, 19.184], [-7.698, 4.312, 20.384], [-3.856, 1.947, 20.369], [-3.856, 4.673, 20.794], [-7.697, 1.584, 20.82], [-1.942, 0.408, 22.016], [-1.942, 3.126, 22.048], [-5.766, 3.134, 22.045], [-5.769, 0.402, 22.034], [-7.727, 4.682, 23.268], [-3.842, 1.568, 23.281], [-7.687, 1.931, 23.663], [-3.841, 4.312, 23.74]]}, "structure_relaxed_in_r2scan": {"lattice_angstrom": [[0.0, 5.44, 0.0], [-7.693, 0.0, 0.0], [0.974, 2.211, 42.74]], "species": ["Pt", "Pt", "Pt", "Pt", "Ti", "Ti", "Pt", "Pt", "Si", "Si", "Pt", "Si", "Pt", "Si", "Pt", "Si", "Si", "Si", "Si", "Si", "Si", "Si", "Si", "Si", "Si", "Si", "Si", "Si", "Si", "Si", "Si", "Si", "Si", "Si", "Si", "Si", "Si", "Si", "Si", "Si", "Si", "Si", "Si", "Si", "Si", "Si", "Si", "Si", "Si", "Si", "Si", "Si", "Si", "Si", "Si", "Si", "Si", "Si", "Si", "Si", "Si", "Si", "Si", "Pt", "Si", "Si", "Pt", "Pt", "Ti", "Ti", "Pt", "Pt", "Pt", "Pt", "Ti", "Ti", "Pt", "Pt", "Ti", "Pt", "Pt", "Ti", "Pt", "Pt", "Ti", "Ti", "Pt", "Pt", "Pt", "Pt", "Ti", "Ti", "Pt", "Pt", "Ti", "Pt", "Pt", "Ti", "Pt", "Pt", "Ti", "Ti"], "cartesian_positions_angstrom": [[-6.784, 3.621, -17.881], [-2.877, 3.644, -17.876], [-6.813, 0.914, -17.839], [-2.851, 0.877, -17.836], [-0.926, 2.349, -16.622], [-5.006, 4.966, -16.672], [-4.702, 2.184, -16.308], [-0.883, 5.153, -15.851], [-2.954, 0.769, -15.364], [-2.898, 3.78, -15.363], [-6.736, 3.253, -14.98], [-0.607, 1.621, -14.064], [-4.595, 5.036, -13.915], [-7.115, 5.08, -13.57], [-2.96, 2.252, -13.553], [-5.575, 1.745, -13.564], [-3.906, 4.126, -11.72], [-1.865, 2.796, -11.512], [-7.626, 4.089, -11.498], [-5.74, 2.695, -11.412], [-3.781, 5.404, -9.699], [-1.892, 1.363, -9.646], [0.026, 0.006, -9.594], [-5.716, 1.297, -9.569], [-3.809, 4.075, -7.737], [-1.904, 2.702, -7.699], [0.015, 4.061, -7.695], [-5.736, 2.715, -7.69], [-5.752, 1.358, -5.768], [-1.913, 1.351, -5.772], [-3.833, -0.011, -5.791], [0.015, -0.007, -5.774], [-3.846, 4.08, -3.846], [0.0, 4.08, -3.846], [-1.923, 2.72, -3.846], [-5.77, 2.72, -3.846], [-1.923, 1.36, -1.923], [-5.77, 1.36, -1.923], [0.0, 0.0, -1.923], [-3.846, 0.0, -1.923], [0.0, 4.08, 0.0], [-3.846, 4.08, 0.0], [-5.77, 2.72, 0.0], [-1.923, 2.72, 0.0], [-5.77, 1.36, 1.923], [-1.923, 1.36, 1.923], [-3.846, 0.0, 1.923], [0.0, 0.0, 1.923], [-3.846, 4.08, 3.846], [0.0, 4.08, 3.846], [-1.923, 2.72, 3.846], [-5.77, 2.72, 3.846], [-1.917, 1.357, 5.765], [-5.78, 1.357, 5.765], [-0.002, -0.011, 5.776], [-3.848, 0.005, 5.799], [-1.95, 2.731, 7.686], [-5.749, 2.731, 7.686], [-3.85, 4.099, 7.738], [-7.696, 4.104, 7.735], [-2.086, 1.351, 9.614], [-5.616, 1.351, 9.613], [-7.698, 0.136, 9.64], [-3.851, 5.155, 9.876], [-2.069, 3.435, 10.879], [-5.639, 3.433, 10.88], [-3.853, 1.785, 11.669], [-7.7, 4.395, 11.685], [-0.009, 1.667, 11.921], [-3.855, 4.639, 12.407], [-5.882, 0.438, 13.388], [-1.826, 0.438, 13.389], [-1.889, 3.124, 13.395], [-5.82, 3.123, 13.394], [-3.855, 1.599, 14.586], [-7.701, 4.621, 14.672], [-7.7, 1.931, 15.056], [-3.856, 4.253, 15.071], [-5.779, 3.104, 16.308], [-5.758, 0.396, 16.294], [-1.951, 0.395, 16.293], [-1.932, 3.104, 16.305], [-3.854, 1.922, 17.53], [-7.703, 4.342, 17.525], [-3.854, 4.658, 17.937], [-7.704, 1.586, 17.905], [-1.923, 3.126, 19.095], [-5.789, 3.128, 19.092], [-5.791, 0.406, 19.202], [-1.921, 0.406, 19.208], [-7.703, 4.311, 20.394], [-3.86, 1.942, 20.367], [-3.855, 4.649, 20.762], [-7.698, 1.625, 20.775], [-1.94, 0.409, 21.994], [-1.95, 3.124, 22.007], [-5.762, 3.138, 22.015], [-5.772, 0.402, 22.002], [-7.721, 4.654, 23.247], [-3.861, 1.581, 23.251], [-7.683, 1.905, 23.628], [-3.842, 4.316, 23.698]]}}, {"contact_face": "(001)", "contact_strains_percent": [5.1, -0.2], "area_angstrom2": 62.8, "formula": "Pt36Si81Ti20", "electron_barrier_eV": 0.54, "hole_barrier_eV": 0.57, "interface_energy_J_per_m2": 0.65, "rough_electron_barriers_at_the_semiconductors_upper_and_lower_faces_from_the_field_in_its_middle_eV": [0.47, 0.62], "k_mesh": [6, 2, 1], "largest_force_eV_per_angstrom": 0.107, "relaxation_settled": true, "thickest_mixed_layer_angstrom": 1.2, "contact_atoms": 56, "contact_atoms_over_3.6_angstrom_from_the_semiconductors": 34, "structure_from_the_learned_potential": {"lattice_angstrom": [[0.0, 5.44, 0.0], [-11.539, 0.0, 0.0], [-3.906, 0.138, 39.67]], "species": ["Ti", "Ti", "Ti", "Ti", "Pt", "Pt", "Pt", "Pt", "Pt", "Pt", "Pt", "Si", "Pt", "Pt", "Ti", "Ti", "Pt", "Si", "Si", "Si", "Si", "Si", "Si", "Si", "Si", "Si", "Si", "Si", "Si", "Si", "Si", "Si", "Si", "Si", "Si", "Si", "Si", "Si", "Si", "Si", "Si", "Si", "Si", "Si", "Si", "Si", "Si", "Si", "Si", "Si", "Si", "Si", "Si", "Si", "Si", "Si", "Si", "Si", "Si", "Si", "Si", "Si", "Si", "Si", "Si", "Si", "Si", "Si", "Si", "Si", "Si", "Si", "Si", "Si", "Si", "Si", "Si", "Si", "Si", "Si", "Si", "Si", "Si", "Si", "Si", "Si", "Si", "Si", "Si", "Si", "Si", "Si", "Si", "Si", "Si", "Si", "Si", "Ti", "Ti", "Pt", "Pt", "Pt", "Pt", "Pt", "Pt", "Pt", "Pt", "Pt", "Pt", "Ti", "Ti", "Ti", "Ti", "Pt", "Pt", "Ti", "Pt", "Pt", "Ti", "Pt", "Pt", "Pt", "Pt", "Pt", "Pt", "Ti", "Ti", "Ti", "Ti", "Pt", "Pt", "Ti", "Pt", "Pt", "Ti", "Pt", "Pt"], "cartesian_positions_angstrom": [[-7.745, 2.973, -15.858], [-11.098, 0.812, -15.729], [-5.345, 0.2, -15.69], [-1.931, 3.545, -15.698], [-2.434, 0.872, -15.643], [-8.224, 0.154, -15.627], [-10.515, 3.567, -15.621], [-4.776, 2.785, -15.581], [-3.641, 4.644, -13.879], [-9.363, 1.796, -13.769], [-0.7, 4.955, -13.763], [-6.959, 1.537, -13.786], [-0.788, 2.213, -13.732], [-6.644, 4.008, -13.659], [-3.508, 1.915, -13.45], [-9.498, 4.612, -13.429], [-5.428, 0.673, -12.235], [-11.528, 4.164, -11.602], [-9.657, 2.637, -11.592], [-3.74, 4.118, -11.569], [-1.799, 2.675, -11.551], [-5.733, 2.881, -11.507], [-7.75, 4.095, -11.465], [-5.76, 1.323, -9.648], [-3.798, 0.018, -9.619], [-11.528, 5.443, -9.612], [-9.636, 1.384, -9.6], [-1.885, 1.365, -9.607], [-7.711, 0.043, -9.587], [-5.762, 2.727, -7.718], [-1.912, 2.72, -7.686], [-3.834, 4.071, -7.702], [-11.536, 4.088, -7.686], [-9.616, 2.741, -7.681], [-7.688, 4.087, -7.689], [-1.922, 1.359, -5.766], [-9.61, 1.359, -5.77], [-5.764, 1.365, -5.782], [0.002, 0.006, -5.765], [-7.684, 0.002, -5.765], [-3.846, -0.002, -5.776], [0.0, 4.08, -3.846], [-7.693, 4.08, -3.846], [-3.846, 4.08, -3.846], [-9.616, 2.72, -3.846], [-5.77, 2.72, -3.846], [-1.923, 2.72, -3.846], [-9.616, 1.36, -1.923], [-5.77, 1.36, -1.923], [-1.923, 1.36, -1.923], [-7.693, 0.0, -1.923], [-3.846, 0.0, -1.923], [0.0, 0.0, -1.923], [-7.693, 4.08, 0.0], [-3.846, 4.08, 0.0], [0.0, 4.08, 0.0], [-5.77, 2.72, 0.0], [-1.923, 2.72, 0.0], [-9.616, 2.72, 0.0], [-5.77, 1.36, 1.923], [-1.923, 1.36, 1.923], [-9.616, 1.36, 1.923], [-3.846, 0.0, 1.923], [0.0, 0.0, 1.923], [-7.693, 0.0, 1.923], [-3.846, 4.08, 3.846], [0.0, 4.08, 3.846], [-7.693, 4.08, 3.846], [-1.923, 2.72, 3.846], [-9.616, 2.72, 3.846], [-5.77, 2.72, 3.846], [-1.927, 1.358, 5.775], [-9.62, 1.359, 5.774], [-5.772, 1.354, 5.759], [-0.003, -0.0, 5.762], [-7.701, -0.002, 5.775], [-3.848, -0.002, 5.774], [-5.773, 2.72, 7.67], [-11.544, 4.072, 7.675], [-7.702, 4.064, 7.696], [-1.934, 2.727, 7.699], [-3.85, 4.085, 7.708], [-9.622, 2.707, 7.71], [-5.779, 1.331, 9.568], [-11.549, 0.012, 9.578], [-7.709, 5.417, 9.624], [-1.938, 1.366, 9.627], [-3.855, 5.434, 9.646], [-9.624, 1.35, 9.646], [-5.762, 2.666, 11.492], [-11.534, 4.107, 11.498], [-7.713, 4.111, 11.616], [-1.948, 2.667, 11.624], [-3.896, 4.143, 11.645], [-9.662, 2.638, 11.645], [-5.942, 0.549, 12.651], [-0.174, 0.785, 12.662], [-7.54, 2.425, 13.624], [-1.78, 4.352, 13.628], [-7.737, 5.064, 13.848], [-10.025, 1.779, 13.903], [-1.971, 1.71, 13.856], [-4.266, 4.988, 13.907], [-4.766, 2.296, 13.954], [-10.535, 4.47, 13.949], [-6.482, 1.095, 15.81], [-0.718, 0.229, 15.813], [-8.644, 3.206, 15.836], [-2.881, 3.561, 15.844], [-0.089, 2.978, 15.875], [-5.858, 3.792, 15.877], [-3.445, 0.892, 16.017], [-9.206, 0.436, 16.014], [-1.716, 1.968, 17.882], [-4.753, 2.049, 17.917], [-7.506, 2.097, 17.942], [-10.328, 2.012, 17.914], [-7.489, 4.79, 17.878], [-1.742, 4.67, 17.948], [-4.572, 4.754, 17.92], [-10.514, 4.717, 17.909], [-2.944, 0.455, 19.917], [-6.354, 3.24, 19.963], [-0.564, 3.531, 19.951], [-8.677, 0.869, 19.92], [-0.038, 0.84, 19.918], [-9.226, 3.615, 19.931], [-5.812, 0.486, 19.942], [-3.469, 3.164, 19.93], [-7.582, 4.751, 22.038], [-10.475, 4.744, 21.937], [-1.78, 4.738, 21.906], [-4.572, 4.76, 21.953], [-1.77, 1.99, 21.989], [-7.541, 2.03, 21.94], [-10.318, 2.023, 21.896], [-4.71, 2.042, 21.934]]}, "structure_relaxed_in_r2scan": {"lattice_angstrom": [[0.0, 5.44, 0.0], [-11.539, 0.0, 0.0], [-3.821, 0.121, 39.634]], "species": ["Ti", "Ti", "Ti", "Ti", "Pt", "Pt", "Pt", "Pt", "Pt", "Pt", "Pt", "Si", "Pt", "Pt", "Ti", "Ti", "Pt", "Si", "Si", "Si", "Si", "Si", "Si", "Si", "Si", "Si", "Si", "Si", "Si", "Si", "Si", "Si", "Si", "Si", "Si", "Si", "Si", "Si", "Si", "Si", "Si", "Si", "Si", "Si", "Si", "Si", "Si", "Si", "Si", "Si", "Si", "Si", "Si", "Si", "Si", "Si", "Si", "Si", "Si", "Si", "Si", "Si", "Si", "Si", "Si", "Si", "Si", "Si", "Si", "Si", "Si", "Si", "Si", "Si", "Si", "Si", "Si", "Si", "Si", "Si", "Si", "Si", "Si", "Si", "Si", "Si", "Si", "Si", "Si", "Si", "Si", "Si", "Si", "Si", "Si", "Si", "Si", "Ti", "Ti", "Pt", "Pt", "Pt", "Pt", "Pt", "Pt", "Pt", "Pt", "Pt", "Pt", "Ti", "Ti", "Ti", "Ti", "Pt", "Pt", "Ti", "Pt", "Pt", "Ti", "Pt", "Pt", "Pt", "Pt", "Pt", "Pt", "Ti", "Ti", "Ti", "Ti", "Pt", "Pt", "Ti", "Pt", "Pt", "Ti", "Pt", "Pt"], "cartesian_positions_angstrom": [[-7.851, 3.011, -15.973], [-11.135, 0.81, -15.785], [-5.34, 0.229, -15.678], [-1.968, 3.551, -15.746], [-2.472, 0.875, -15.703], [-8.277, 0.245, -15.666], [-10.511, 3.584, -15.639], [-4.755, 2.838, -15.625], [-3.602, 4.65, -13.914], [-9.582, 1.675, -13.712], [-0.713, 4.958, -13.813], [-7.244, 1.635, -13.798], [-0.846, 2.217, -13.813], [-6.718, 3.99, -13.85], [-3.516, 1.935, -13.491], [-9.44, 4.56, -13.472], [-5.534, 0.662, -12.633], [-11.53, 4.176, -11.64], [-9.635, 2.683, -11.579], [-3.881, 4.09, -11.616], [-1.835, 2.728, -11.585], [-5.726, 2.632, -11.372], [-7.619, 4.026, -11.534], [-5.72, 1.306, -9.473], [-3.801, -0.048, -9.621], [-11.505, 5.467, -9.662], [-9.589, 1.387, -9.612], [-1.898, 1.353, -9.655], [-7.664, 0.008, -9.641], [-5.752, 2.731, -7.624], [-1.896, 2.7, -7.711], [-3.808, 4.054, -7.684], [-11.527, 4.088, -7.73], [-9.602, 2.735, -7.69], [-7.684, 4.086, -7.703], [-1.901, 1.358, -5.773], [-9.612, 1.361, -5.773], [-5.759, 1.35, -5.739], [0.01, -0.009, -5.782], [-7.687, 0.003, -5.773], [-3.825, 0.001, -5.773], [0.0, 4.08, -3.846], [-7.693, 4.08, -3.846], [-3.846, 4.08, -3.846], [-9.616, 2.72, -3.846], [-5.77, 2.72, -3.846], [-1.923, 2.72, -3.846], [-9.616, 1.36, -1.923], [-5.77, 1.36, -1.923], [-1.923, 1.36, -1.923], [-7.693, 0.0, -1.923], [-3.846, 0.0, -1.923], [0.0, 0.0, -1.923], [-7.693, 4.08, 0.0], [-3.846, 4.08, 0.0], [0.0, 4.08, 0.0], [-5.77, 2.72, 0.0], [-1.923, 2.72, 0.0], [-9.616, 2.72, 0.0], [-5.77, 1.36, 1.923], [-1.923, 1.36, 1.923], [-9.616, 1.36, 1.923], [-3.846, 0.0, 1.923], [0.0, 0.0, 1.923], [-7.693, 0.0, 1.923], [-3.846, 4.08, 3.846], [0.0, 4.08, 3.846], [-7.693, 4.08, 3.846], [-1.923, 2.72, 3.846], [-9.616, 2.72, 3.846], [-5.77, 2.72, 3.846], [-1.938, 1.358, 5.782], [-9.629, 1.361, 5.781], [-5.78, 1.36, 5.764], [-0.011, -0.002, 5.764], [-7.708, 0.0, 5.781], [-3.859, -0.004, 5.782], [-5.79, 2.726, 7.676], [-11.56, 4.07, 7.676], [-7.721, 4.069, 7.707], [-1.952, 2.725, 7.71], [-3.862, 4.091, 7.725], [-9.632, 2.703, 7.725], [-5.812, 1.333, 9.574], [-11.585, 0.02, 9.578], [-7.74, 5.397, 9.657], [-1.972, 1.396, 9.661], [-3.882, 5.44, 9.671], [-9.652, 1.35, 9.67], [-5.807, 2.664, 11.506], [-11.58, 4.119, 11.503], [-7.755, 4.074, 11.647], [-1.99, 2.711, 11.657], [-3.967, 4.159, 11.685], [-9.731, 2.634, 11.679], [-5.891, 0.53, 12.568], [-0.134, 0.809, 12.567], [-7.607, 2.289, 13.625], [-1.833, 4.49, 13.641], [-7.567, 4.942, 13.878], [-10.158, 1.863, 13.968], [-1.793, 1.84, 13.891], [-4.379, 4.926, 13.983], [-4.665, 2.208, 13.904], [-10.445, 4.576, 13.903], [-6.434, 1.056, 15.78], [-0.661, 0.285, 15.797], [-8.632, 3.219, 15.829], [-2.852, 3.562, 15.849], [-0.056, 3.071, 15.883], [-5.832, 3.705, 15.865], [-3.371, 0.928, 15.947], [-9.149, 0.42, 15.929], [-1.663, 2.009, 17.879], [-4.759, 1.99, 17.883], [-7.48, 2.078, 17.895], [-10.263, 2.074, 17.9], [-7.451, 4.769, 17.854], [-1.702, 4.704, 17.919], [-4.518, 4.709, 17.878], [-10.497, 4.792, 17.884], [-2.977, 0.501, 19.839], [-6.282, 3.244, 19.9], [-0.471, 3.547, 19.909], [-8.679, 0.854, 19.853], [-0.022, 0.868, 19.877], [-9.155, 3.634, 19.877], [-5.821, 0.453, 19.88], [-3.406, 3.166, 19.853], [-7.552, 4.764, 21.933], [-10.454, 4.78, 21.901], [-1.771, 4.772, 21.805], [-4.502, 4.698, 21.852], [-1.774, 2.007, 21.865], [-7.494, 2.031, 21.864], [-10.225, 2.057, 21.831], [-4.698, 1.983, 21.823]]}}], "notes_on_the_results": {"notes": ["the chemical potentials given are in the middle of the range that the two crystals allow; the search could add or remove atoms at those, as if from a reservoir, and the interface energy includes what that gained; had the two crystals been their only source, with pure elements left over, the same cells would give about 1.0 J/m², or less if those elements reacted in turn", "in 1 of its 2 cells the two crystals have mixed, so the interface isn't abrupt: the barrier there is that of the mixed layer found, and not of the contact's own crystal and face, and the interface energy includes the heat of that reaction, as far as this thin cell and short search let it go"]}, "run_times": ["structure search with the learned potential PET-MAD, 2 runs (102 to 137 atoms): 346 to 392 s each on 16 vCPUs (Intel Xeon).", "r²SCAN relaxation in our DFT code, 2 runs (102 to 137 atoms): 103 to 290 s each on 16 vCPUs (AMD EPYC).", "r²SCAN single point in our DFT code (102 atoms): 415 s on 16 vCPUs (AMD EPYC).", "r²SCAN single point in our DFT code (137 atoms): 112 s on 16 vCPUs (Intel Xeon)."]}